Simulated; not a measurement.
{"formula": "Sc4Sb2PSe", "space_group": "P2/m", "property": "Bader charges", "method": {"name": "r²SCAN, with Bader's analysis of the density", "program": "our DFT code", "known_error": "In our tests on over 100 crystals, our DFT code's and VASP's mean charges of an element differed by 0.01 e in the median, and by about 0.3 e at most, in perchlorates, where our DFT code's match a calculation with all the electrons."}, "notes": ["A Bader charge is not an oxidation state: in a salt it's usually smaller, and in an alloy it also counts how the atoms share the space.", "Our own script averages the atoms' charges, and gives any maximum of the density on a bond between two like atoms of a non-metal or metalloid to those atoms.", "Electrons between the atoms, as in an electride, count as an atom's unless the density has a maximum there.", "The values leave out spin–orbit coupling."], "structure": {"cell": {"a": 6.869, "b": 3.96, "c": 6.95, "beta": 109.08}, "sites": [["Sc", "2m", 0.2331, 0, 0.7258], ["Sc", "2n", 0.246, 0.5, 0.2682], ["Sb", "1a", 0, 0, 0], ["Sb", "1e", 0.5, 0.5, 0], ["P", "1f", 0, 0.5, 0.5], ["Se", "1g", 0.5, 0, 0.5]], "relaxed_in": "r²SCAN", "starting_structure": "a calculated one from the Alexandria database"}, "values": {"mean_charges_e": {"Sc": 1.62, "Sb": -1.56, "P": -1.89, "Se": -1.47}, "mean_basin_volumes_Å3": {"Sc": 11.6, "Sb": 36.1, "P": 29.9, "Se": 30.1}}, "ground_state": {"method": "r²SCAN", "program": "our DFT code", "energy_above_hull_meV_per_atom": 55, "magnetic_order": "none"}, "run_times": {"this_property": ["Our DFT code, r²SCAN single point with Bader charges (8 atoms, 490 k-points): 13 s on 16 vCPUs (AMD EPYC)."]}}